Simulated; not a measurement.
{"formula": "ScInCrF6", "space_group": "C2", "property": "magnetic ground state among collinear orders", "method": {"name": "r²SCAN+U (U = 1 eV on Cr)", "program": "dft", "known_error": "On oxides and halides with a U in our tests, it told rightly whether a magnet has a net moment or is an antiferromagnet in 158 of 184, missed measured ordered moments by 0.3 μB on average, and gave an order to 10 of 11 that really have none. Its competing phases and elements may have used one too. Put on one zero, their energies agreed within 0.13 meV per atom in nine of ten, but about one magnetic run in fifty ended in another state."}, "notes": ["The moments are spins alone, and a site's is that within a sphere whose radius is about 0.4 of its atom's shortest bond.", "In our tests on five chlorides and bromides, the gap in r²SCAN with a U was up to 1.5 eV too narrow. We have tested no fluoride, whose gap may be several eV too narrow."], "caution": "Some of these results are doubtful; see the notes after them.", "values": {"magnetic_order": "ferromagnetic", "kind_of_order_is_decided_in_this_method": false, "net_moment_μB_per_formula_unit": 4.0, "magnetisation_T": 0.29, "site_moments_μB": {"Cr": 3.12}, "list_of_orders": [{"order": "spins opposed in all of the Cr–Cr pairs at 5.56 Å and all at 5.78 Å", "energy_meV_per_magnetic_atom": 0.0}, {"order": "spins opposed in all of the Cr–Cr pairs at 5.56 Å and none at 5.78 Å", "energy_meV_per_magnetic_atom": 0.0}, {"order": "parallel spins", "energy_meV_per_magnetic_atom": 0}, {"order": "spins opposed in half of the Cr–Cr pairs at 5.56 Å and none at 5.78 Å", "energy_meV_per_magnetic_atom": 0.1}]}, "structure": {"cell": {"a": 5.813, "b": 9.477, "c": 5.778, "beta": 91.19}, "sites": [["Sc", "2a", 0, 0, 0], ["In", "2b", 0, 0.6815, 0.5], ["Cr", "2a", 0, 0.3354, 0], ["F", "4c", 0.1276, 0.1732, 0.1802], ["F", "4c", 0.1447, 0.8662, 0.2223], ["F", "4c", 0.1945, 0.4795, 0.1631]], "relaxed_in": "r²SCAN+U (U = 1 eV on Cr)", "starting_structure": "a calculated one from the Alexandria database"}, "ground_state": {"method": "r²SCAN+U", "program": "dft", "energy_above_hull_meV_per_atom": 119}, "notes_on_the_results": {"notes": ["By their coarse meshes of k-points, the list's energies can be several meV off.", "The lowest orders that were compared lie within 1 meV per magnetic atom of each other, so in this method the crystal would order only below about 10 K, if at all, unless other pairs of spins couple more strongly.", "The magnetic order is undecided, since the lowest states are too close to rank with confidence. One of them has opposed spins and no net moment, and the values are for another.", "This is the lowest state found from six collinear starts. The list's distances and energies, per Cr, are from rougher runs with fewer k-points, on the structure relaxed from parallel spins. With the full k-points, and relaxed only where that promised a gain, the best other state lies within 0.1 meV per Cr of it. In the rougher runs, an opposed order at +0.1 meV per Cr has a gap in r²SCAN+U that is 0.06 eV wider than parallel spins'. The list leaves out further states, from +0.1 up.", "The electrons with a U may settle in several states, and this is the lowest that a search found in this cell."]}}